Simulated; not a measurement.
{"formula": "Sr2Ir4Ge3As", "space_group": "P-4m2", "property": "plasma frequency and Fermi velocity", "method": {"name": "r²SCAN", "program": "The DFT code and BoltzTraP2 26.3.1", "known_error": "In our tests on 28 metals, its plasma frequencies missed the measured ones by 13% in the median and were mostly too high, most of all in the magnets Fe and FeSn, at 1.7 and 2.6 times the measured."}, "notes": ["BoltzTraP2 interpolated the bands from 126 irreducible k-points. The sums over the Fermi surface are at 300 K, without spin–orbit coupling. The plasma frequency is Drude's, unscreened. All electrons are taken to have one mean free path λ, which isn't calculated. Correlations that make electrons heavier are left out."], "structure": {"cell": {"a": 4.326, "c": 10.052}, "sites": [["Sr", "2g", 0, 0.5, 0.253], ["Ir", "1a", 0, 0, 0], ["Ir", "1b", 0.5, 0.5, 0], ["Ir", "2g", 0, 0.5, 0.6213], ["Ge", "1c", 0.5, 0.5, 0.5], ["Ge", "2g", 0, 0.5, 0.8725], ["As", "1d", 0, 0, 0.5]], "relaxed_in": "r²SCAN", "starting_structure": "a calculated one from the Alexandria database"}, "values": {"plasma_frequency_eV": 3.55, "rms_fermi_velocity_1e5_m_per_s": 4.66, "resistivity_times_mean_free_path_1e-16_ohm_m2": 19.6, "lowest_plasma_frequency_eV": 1.73, "highest_plasma_frequency_eV": 4.18, "resistivity_times_mean_free_path_along_best_axis_1e-16_ohm_m2": 14.6, "resistivity_times_mean_free_path_along_worst_axis_1e-16_ohm_m2": 64.5}, "ground_state": {"method": "r²SCAN", "program": "dft", "energy_above_hull_meV_per_atom": 57, "magnetic_order": "none"}, "notes_on_the_results": {"notes": ["The plasma frequency is 4.18 eV in the ab plane and 1.73 along c, with a root mean square of 3.55. On their own k-mesh, these sums have 0.42 states per eV and atom at the Fermi level.", "The resistivity times λ is 14.6 × 10⁻¹⁶ Ω m² in the ab plane and 64.5 along c, with a harmonic mean of 19.6."]}, "run_times": {"this_property": ["r²SCAN single point with band energies (10 atoms, 256 k-points, bands at 50 k-points): 34 s on 4 vCPUs (AMD EPYC).", "r²SCAN single point with band energies, 2 runs (10 atoms, 256 k-points): 15 s (bands at 126 k-points) and 29 s (bands at 320 k-points) on 16 vCPUs (AMD EPYC).", "BoltzTraP2, band interpolation and Boltzmann transport, 2 runs (10 atoms, 7 bands): 5 s (50 irreducible k-points) and 5 s (126 irreducible k-points) on 4 vCPUs (AMD EPYC).", "Together these used 15 vCPU-minutes."]}}